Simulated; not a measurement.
{"formula": "NaF", "space_group": "Fm-3m", "property": "the gap and the moments in HISS, a hybrid with two range separations", "method": {"name": "a middle-range hybrid, starting from the crystal as relaxed in r²SCAN", "program": "dft", "run_in": "HISS", "in_general": "HISS has exact exchange only at middle range (Lucero et al., 2012). Spin–orbit coupling and zero-point motion are left out. Allowing for those, in our tests it usually beat HSE06 in main-group semiconductors above 1.5 eV (tetrahedral ones mostly within 0.3), copper and silver halides, and wide-gap ionic crystals, though there it stays too narrow. Narrower gaps were too wide, and transition-metal oxides' by up to 3 eV. The DFT code gives the levels and the moments, and our own scripts find the band edges among them.", "caveats": ["The authors of HISS fitted its three parameters partly to the band gaps of a small set of solids, and this crystal may have been among them."]}, "notes": ["The DFT code calculated the crystal as relaxed in r²SCAN, with no atom moved, in HISS, which has exact exchange only at middle range, on PBE: at most 36%, where two electrons are 0.8 Å apart, and none where they meet or are far apart."], "structure": {"cell": {"a": 4.594}, "sites": [["Na", "4a", 0, 0, 0], ["F", "4b", 0.5, 0.5, 0.5]], "relaxed_in": "r²SCAN", "starting_structure": "a measured one from the Crystallography Open Database"}, "values": {"band_gap_by_HISS_in_eV": 9.91, "excess_of_the_least_direct_gap_over_the_band_gap_by_HISS_in_eV": 0}, "notes_on_the_results": {"notes": ["Band gap (HISS): 9.91 eV, direct, at Γ. r²SCAN's own gap is 7.28 eV, and direct."]}, "run_times": {"this_calculation": ["HISS single point (2 atoms, 6×6×6 k-mesh): 2 s on 16 vCPUs (Intel Xeon)."]}}